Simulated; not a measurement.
{"formula": "Ba3GeS5", "space_group": "Pnma", "property": "a calculation that gave no result", "of": "a U for most anions' p and metals' d shells, and the gap", "method": {"name": "ACBN0, starting from the crystal as relaxed in r²SCAN+rVV10", "program": "Octopus 16.4", "in_general": "ACBN0 gives most anions' p shells and most metals' filled or filling d shells a U, from their Hartree–Fock energy, self-consistently in PBEsol without spin–orbit coupling. Its orbitals aren't orthogonalised, which can change gaps by 1 eV. A magnet starts from its ground state's order, and its orbitals' states aren't searched. On 67 crystals, four magnetic, our tests missed measured gaps by 0.5 eV on average, and by up to 2.4. Our own scripts read the gaps from them."}, "notes": ["Its times may leave out other runs that it had begun."], "structure": {"cell": {"a": 12.001, "b": 9.564, "c": 8.599}, "sites": [["Ba", "4c", 0.0203, 0.25, 0.1128], ["Ba", "8d", 0.182, 0.0179, 0.5761], ["Ge", "4c", 0.4008, 0.25, 0.8054], ["S", "4c", 0.2188, 0.25, 0.8493], ["S", "4c", 0.2657, 0.25, 0.3182], ["S", "4c", 0.4988, 0.25, 0.0201], ["S", "8d", 0.0557, 0.5593, 0.1801]], "relaxed_in": "r²SCAN+rVV10", "starting_structure": "a measured one from the Crystallography Open Database"}, "notes_on_the_results": {"notes": ["The calculation was stopped at our limit on time or memory, which doesn't show that ACBN0 fails here."]}, "run_times": {"this_calculation": ["Octopus, PBEsol ACBN0 self-consistent DFT+U ground state, unfinished (36 atoms, 2×2×2 k-mesh, 52×56×72 real-space grid): 5.8 h on 32 vCPUs (Intel Xeon)."]}}